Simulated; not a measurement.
{"formula": "Ta3RuPt2", "space_group": "Pmma", "property": "orbital make-up of the electronic states", "method": {"name": "r²SCAN, with Löwdin's projections of the states", "program": "our DFT code", "known_error": "In our tests on 61 crystals, our DFT code and VASP agreed within 0.05 eV on a centre and 1 point on a share nine times in ten, but another choice of orbitals often changes a share by 10 to 60% of itself, and typically moves a centre by 0.1 eV, or by 0.3 for an early metal's d and 0.7 for a metal's p."}, "notes": ["Our DFT code projects the states on free atoms' orbitals, made orthogonal by Löwdin's method, and our own script averages over energy, so counts and shares are approximate.", "A shell's centre is the mean energy of the middle 80% of its filled states, over all its element's atoms, and its marks are the means around their 10% and 90% points. Its count includes its share of the bonds, so a formally empty shell has one too.", "Energies are from the Fermi level, and states are counted down to −12 eV, or −17 for Ta 5d. A shell may have gaps between its marks, so its centre is a mean and needn't be a level. Weight in a distant band can pull a mark far out, and the centre too.", "Densities of states are of both spins, and are converged to about 5%, except beside narrow peaks and in dips. Those at the Fermi level are averaged over about 0.1 eV, so beside a steep edge they take in its tail.", "The rest of the states lies in shells that aren't named, such as most elements' outer s, or in no orbital, as between the atoms. Most metals' empty p shells aren't projected on, so their neighbours' counts and shares take in part of that weight.", "These states are calculated without spin–orbit coupling, which would split Pt 5d and Ta 5d."], "structure": {"cell": {"a": 13.797, "b": 2.847, "c": 4.9}, "sites": [["Ta", "2e", 0.25, 0, 0.0353], ["Ta", "4i", 0.0896, 0, 0.6611], ["Ru", "2f", 0.25, 0.5, 0.5262], ["Pt", "4j", 0.0807, 0.5, 0.1665]], "relaxed_in": "r²SCAN", "starting_structure": "a calculated one from the Open Quantum Materials Database"}, "values": {"filled_shells": {"Ta 5d": {"electrons_per_atom": 4.0, "centre_eV": -2.68, "lower_mark_eV": -5.9, "upper_mark_eV": -0.4}, "Ru 4d": {"electrons_per_atom": 7.3, "centre_eV": -2.57, "lower_mark_eV": -4.8, "upper_mark_eV": -0.8}, "Pt 5d": {"electrons_per_atom": 8.8, "centre_eV": -4.41, "lower_mark_eV": -6.1, "upper_mark_eV": -2.1}}, "states_at_the_fermi_level_per_eV_per_atom": 0.85, "mean_states_per_eV_per_atom_in_ranges_from_the_fermi_level": {"−1.5 to 0 eV": 0.87, "−0.3 to 0 eV": 0.82, "0 to 0.3 eV": 0.75, "0 to 1.5 eV": 0.66}, "shares_at_the_fermi_level_percent": {"Ta 5d": 60, "Ru 4d": 16, "Pt 5d": 13, "the rest": 11}, "states_at_the_fermi_level_per_eV_per_atom_of_its_element": {"Ta 5d": 1.03, "Ru 4d": 0.8, "Pt 5d": 0.32}}, "ground_state": {"method": "r²SCAN", "program": "our DFT code", "energy_above_hull_meV_per_atom": 70, "magnetic_order": "none"}, "notes_on_the_results": {"notes": ["Within 1.5 eV of the Fermi level the density of states, per eV and atom and averaged over about 0.1 eV, is highest (1.02) at the lower end of that range. Within 1.5 eV of the Fermi level it is lowest (0.43) at +0.95 eV."]}, "run_times": {"this_property": ["Our DFT code, r²SCAN single point with density of states (12 atoms, 252 k-points, 1,610-point k-mesh for the density of states): 34 s on 16 vCPUs (AMD EPYC)."]}}